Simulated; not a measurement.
{"formula": "Sc2MgInC", "space_group": "P4/mmm", "property": "electric field gradients and quadrupole couplings", "method": {"name": "r²SCAN", "program": "dft", "known_error": "In our tests on 74 crystals, 83 quadrupole couplings of various elements lay typically 10% from the measured ones, and within 25% four times in five, though small ones can be far off."}, "notes": ["The gradients are for atoms at rest. Vzz is the tensor's principal value of largest size. A coupling is the size of eQVzz/h, for the isotope's tabulated quadrupole moment Q (Stone, IAEA, INDC(NDS)-0833, 2021).", "Spin–orbit coupling is left out, which can move the gradients at and beside In. In our tests it moved some heavy elements' by next to nothing, and Bi's in Bi₂Se₃ by over half."], "caution": "Some of these results are doubtful; see the notes after them.", "structure": {"cell": {"a": 4.534, "c": 4.46}, "sites": [["Sc", "2e", 0, 0.5, 0.5], ["Mg", "1a", 0, 0, 0], ["In", "1c", 0.5, 0.5, 0], ["C", "1b", 0, 0, 0.5]], "relaxed_in": "r²SCAN", "starting_structure": "a calculated one from the Alexandria database"}, "values": {"sites": {"Sc": {"Vzz_1e21_V_per_m2": -11.0, "asymmetry": 0.07, "isotope": "45Sc", "quadrupole_coupling_size_MHz": 58.6, "highest_NQR_line_MHz": 12.6}, "Mg": {"Vzz_1e21_V_per_m2": -3.15, "asymmetry": 0.0, "isotope": "25Mg", "quadrupole_coupling_size_MHz": 15.1, "highest_NQR_line_MHz": 4.54}, "In": {"Vzz_1e21_V_per_m2": -8.83, "asymmetry": 0.0, "Vzz_axis": "along c", "isotope": "115In", "quadrupole_coupling_size_MHz": 165, "highest_NQR_line_MHz": 27.5}, "C": {"Vzz_1e21_V_per_m2": 2.52, "asymmetry": 0.0}}}, "ground_state": {"method": "r²SCAN", "program": "dft", "energy_above_hull_meV_per_atom": 59, "magnetic_order": "none"}, "notes_on_the_results": {"notes": ["By Löwdin's projections, In's p orbital along the axis of Vzz holds 1.03 electrons, and the two across it 1.01 each on average. These counts move charge from anions to cations, so they compare only between sites with like neighbours, and to about 0.03 electron. In our tests an imbalance of under 0.2 electron followed the gradient poorly.", "At Sc, Mg and C, a coarser mesh of k-points may change the gradient by up to a quarter, or by 0.04 × 10²¹ V/m² where it is small."]}, "run_times": {"this_property": ["r²SCAN single point with electric field gradients, 2 runs (5 atoms): 14 s (2,016 k-points) and 25 s (4,312 k-points) on 4 vCPUs (Intel Xeon).", "r²SCAN single point (5 atoms, 972 k-points): 11 s on 4 vCPUs (Intel Xeon).", "Together these used 3.3 vCPU-minutes."]}}